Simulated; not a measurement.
{"formula": "CaGaP", "space_group": "Pnma", "property": "optical response and colour of a metal", "method": {"name": "r²SCAN", "program": "dft", "known_error": "In our tests on 21 metals, its reflectance near 633 nm missed the measured one by 4 percentage points in the median, but by 19 to 28 in copper, TiN and AuAl₂, and in an earlier test by 38 in VN."}, "notes": ["The spectrum is that of independent particles, without local fields or spin–orbit coupling. The free electrons' damping isn't calculated, but taken as 0.1 eV. The transitions between bands are smeared by 0.1 eV, and their lifetimes, which would smooth peaks and dips, are left out.", "A reflectance is a flat surface's at normal incidence, and the colour is that of its mirror reflection in daylight. They and ε are means over polarisations. The film is free-standing and has that mean ε, and the sunlight is AM1.5G. The sphere is far smaller than the wavelength, and a value for a range is a mean over photon energy."], "caution": "Some of these results are doubtful; see the notes after them.", "structure": {"cell": {"a": 7.019, "b": 4.401, "c": 8.442}, "sites": [["Ca", "4c", 0.1274, 0.25, 0.1648], ["Ga", "4c", 0.4892, 0.25, 0.9257], ["P", "4c", 0.1574, 0.25, 0.8235]], "relaxed_in": "r²SCAN", "starting_structure": "a calculated one from the Alexandria database"}, "values": {"unscreened_plasma_energy_of_free_electrons_eV": null, "polarisation_of_plasmon_and_onset": "none, as they are those of the mean ε", "lowest_plasmon_eV": null, "interband_onset_eV": null, "reflectance_percent": {"450 nm": 42, "550 nm": 43, "633 nm": 37, "650 nm": 37}, "permittivity_at_633_nm": {"ε1": 17, "ε2": 6.1}, "interband_ε2": {"0.5 eV": 19, "0.75 eV": 11, "1 eV": 5.2, "1.25 eV": 3.7, "1.5 eV": 3.3, "2 eV": 6.6, "3 eV": 14, "5 eV": 9.8}, "colour_CIELAB": {"L*": 71, "a*": -5, "b*": 0, "C*": 5}, "sunlight_absorbed_by_an_opaque_piece_percent": 61, "daylight_through_a_10_nm_film_percent": 28, "width_of_hyperbolic_range_eV": 0.0, "absorption_of_a_small_sphere_in_water_um2_per_um3": {"400 to 700 nm": 7.8, "700 to 1350 nm": 4.6}, "mean_interband_ε2_from_800_to_2500_nm": 7.7}, "ground_state": {"method": "r²SCAN", "program": "dft", "energy_above_hull_meV_per_atom": 12, "magnetic_order": "none"}, "notes_on_the_results": {"notes": ["In this method it is a semimetal, whose few free carriers depend on how the Fermi level is smeared. Their plasma energy comes out about 1.1 eV (0.8 along a, 1.5 along b and 0.8 along c), which is too rough to count as a value, and the plasmon gets none either.", "Up to 8 eV, the mean ε₂ of the transitions between bands has a local peak of 18 at 2.4 eV. It is already over 1 at 0.3 eV, the lowest energy that is looked at, so no onset is given.", "At 633 nm, by axis, ε is 25 + 8.6i along a, 6.5 + 4.6i along b and 20 + 5.0i along c. Depending on the polarisation, it reflects 46% along a, 25% along b and 41% along c, a contrast of 21 points.", "Between 0.5 and 5 eV, a small sphere of it in water absorbs with its most prominent peak at 1.26 eV, where its cross-section for each volume is 5.6 μm² per μm³ and ε is 0.17 + 7.0i for the polarisation that absorbs most. By 5 eV that cross-section has risen further, to 52. The sphere's plasmon needs ε₁ near −3.5 and a small ε₂.", "From 3.47 eV to 5.20 eV, ε₁ is negative for one polarisation and positive for another, and that is the widest of several such stretches. But to count as hyperbolic it has to be larger in size than ε₂ in both, and no such range is 0.05 eV wide. Within that stretch it comes nearest at 3.97 eV, where ε is −3.5 + 13i along a, 3.5 + 12i along b and 0.98 + 17i along c."]}, "run_times": {"this_property": ["r²SCAN single point with independent-particle optics (12 atoms, 240 k-points, 94 empty bands): 41 min on 4 vCPUs (AMD EPYC)."]}}